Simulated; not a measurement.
{"formula": "Zr2RuPdSb2", "space_group": "I-42d", "property": "infrared spectrum", "method": {"name": "r²SCAN, from the harmonic vibrations at Γ and the Born charges", "program": "dft", "known_error": "In our tests of r²SCAN on 200 measured infrared and Raman lines of 41 crystals, half of the frequencies were within 1.6% and nine in ten within 7%, soft ones worst, but no intensity was compared with a measurement."}, "notes": ["By symmetry, the optical modes are 2A1 + 4B1, seen in Raman spectra alone; 5B2 + 9E, seen in both Raman and infrared spectra; and 4A2, seen in neither.", "Only a few kinds of bond are examined in naming a mode's motion, so it may also stretch others.", "The lines are at their harmonic, transverse frequencies. Stability away from Γ wasn't calculated. Intensities are areas, averaged over directions and for a mole of the formula as it's written. A relative one has the largest as 100, and is null where symmetry forbids the line. Brackets give the direction of the field that is absorbed. Only the main shares of the kinetic energy are given.", "The values leave out spin–orbit coupling."], "caution": "Some of these results are doubtful; see the notes after them.", "values": {"infrared_active_lines": 14, "strongest_line_cm-1": 217, "its_intensity_km_per_mol": 891, "total_intensity_km_per_mol": 2328, "highest_polar_longitudinal_frequency_cm-1": 251, "lines": [{"frequency_cm-1": 109, "symmetry": "A2", "relative_intensity": null, "raman_active": false, "kinetic_energy": "Sb 66%, Zr 34%"}, {"frequency_cm-1": 115, "symmetry": "E (⊥ c)", "relative_intensity": 0, "raman_active": true, "kinetic_energy": "Sb 64%"}, {"frequency_cm-1": 115, "symmetry": "B2 (∥ c)", "relative_intensity": 3, "raman_active": true, "kinetic_energy": "Sb 63%, Zr 16%"}, {"frequency_cm-1": 116, "symmetry": "A1", "relative_intensity": null, "raman_active": true, "kinetic_energy": "Sb 67%, Zr 33%"}, {"frequency_cm-1": 119, "symmetry": "B1", "relative_intensity": null, "raman_active": true, "kinetic_energy": "Sb 65%"}, {"frequency_cm-1": 121, "symmetry": "A2", "relative_intensity": null, "raman_active": false, "kinetic_energy": "Sb 64%, Zr 36%"}, {"frequency_cm-1": 132, "symmetry": "E (⊥ c)", "relative_intensity": 0, "raman_active": true, "kinetic_energy": "Sb 55%, Pd 32%"}, {"frequency_cm-1": 137, "symmetry": "B1", "relative_intensity": null, "raman_active": true, "kinetic_energy": "Pd 53%, Zr 38%"}, {"frequency_cm-1": 139, "symmetry": "B2 (∥ c)", "relative_intensity": 0, "raman_active": true, "kinetic_energy": "Pd 44%, Zr 39%"}, {"frequency_cm-1": 142, "symmetry": "E (⊥ c)", "relative_intensity": 0, "raman_active": true, "kinetic_energy": "Pd 50%, Zr 25%, Sb 16%", "motion": "stretches Pd–Sb"}, {"frequency_cm-1": 164, "symmetry": "E (⊥ c)", "relative_intensity": 4, "raman_active": true, "kinetic_energy": "Pd 35%, Ru 30%, Zr 21%", "motion": "stretches Pd–Sb"}, {"frequency_cm-1": 175, "symmetry": "E (⊥ c)", "relative_intensity": 19, "raman_active": true, "kinetic_energy": "Zr 36%, Ru 36%, Sb 22%", "motion": "stretches Ru–Sb"}, {"frequency_cm-1": 181, "symmetry": "B2 (∥ c)", "relative_intensity": 3, "raman_active": true, "kinetic_energy": "Sb 59%, Zr 28%", "motion": "stretches Ru–Sb"}, {"frequency_cm-1": 183, "symmetry": "E (⊥ c)", "relative_intensity": 1, "raman_active": true, "kinetic_energy": "Zr 65%, Sb 31%"}, {"frequency_cm-1": 193, "symmetry": "E (⊥ c)", "relative_intensity": 11, "raman_active": true, "kinetic_energy": "Pd 29%, Ru 25%, Zr 24%"}, {"frequency_cm-1": 198, "symmetry": "B1", "relative_intensity": null, "raman_active": true, "kinetic_energy": "Ru 49%, Pd 30%, Zr 16%"}, {"frequency_cm-1": 204, "symmetry": "B2 (∥ c)", "relative_intensity": 83, "raman_active": true, "kinetic_energy": "Zr 44%, Ru 41%"}, {"frequency_cm-1": 210, "symmetry": "E (⊥ c)", "relative_intensity": 36, "raman_active": true, "kinetic_energy": "Zr 49%, Sb 24%"}, {"frequency_cm-1": 213, "symmetry": "B2 (∥ c)", "relative_intensity": 0, "raman_active": true, "kinetic_energy": "Zr 45%, Sb 34%, Pd 15%"}, {"frequency_cm-1": 217, "symmetry": "E (⊥ c)", "relative_intensity": 100, "raman_active": true, "kinetic_energy": "Ru 55%, Zr 31%", "motion": "stretches Ru–Sb"}, {"frequency_cm-1": 217, "symmetry": "B1", "relative_intensity": null, "raman_active": true, "kinetic_energy": "Ru 38%, Zr 33%, Sb 28%", "motion": "stretches Ru–Sb"}, {"frequency_cm-1": 217, "symmetry": "A2", "relative_intensity": null, "raman_active": false, "kinetic_energy": "Zr 65%, Sb 35%"}, {"frequency_cm-1": 222, "symmetry": "A2", "relative_intensity": null, "raman_active": false, "kinetic_energy": "Zr 64%, Sb 36%"}, {"frequency_cm-1": 223, "symmetry": "A1", "relative_intensity": null, "raman_active": true, "kinetic_energy": "Zr 67%, Sb 33%"}]}, "structure": {"cell": {"a": 6.336, "c": 12.638}, "sites": [["Zr", "8d", 0.2443, 0.25, 0.125], ["Ru", "4a", 0, 0, 0], ["Pd", "4b", 0, 0, 0.5], ["Sb", "8d", 0.7559, 0.25, 0.125]], "relaxed_in": "r²SCAN", "starting_structure": "a calculated one from the Open Quantum Materials Database"}, "ground_state": {"method": "r²SCAN", "program": "dft", "energy_above_hull_meV_per_atom": 0, "magnetic_order": "none"}, "notes_on_the_results": {"notes": ["The second strongest line, at 204 cm⁻¹, is 83% as strong as the strongest, so a small error could make them change places.", "The Born charges, as means over directions and each element's atoms, are 3.21 for Zr, −6.58 for Ru, −3.11 for Pd and 1.64 for Sb. A line's dipole needn't follow from the mean Born charges, since their principal values run from 2.64 to 3.92 for Zr.", "The remaining notes are on the crystal's structure and ground state.", "Without spin–orbit coupling, a narrow gap in r²SCAN of a compound of Sb, Te, Hg or Tl can be too wide as well as too narrow."]}, "run_times": {"this_property": ["r²SCAN DFPT Γ-point phonons, permittivity and Born charges with their ground state (12 atoms, 5×5×5 k-mesh, further k-points of its own for the field's response): 1.9 min on 16 vCPUs (Intel Xeon)."]}}